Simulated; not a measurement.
{"material": "amorphous SiO₂/largely crystalline HfO₂ with an oxide layer of Gd, at 3.6×10¹⁴ cations/cm²", "family": "thinner and thicker dipole layers between amorphous silica and largely crystalline hafnia", "design": {"dopant": "Gd", "codopant": null, "share": 50, "cations": 4}, "added_cations_1e14_per_cm2": {"Gd": 3.63}, "method": "Learned potentials made this structure. NEP89 quenched the two films, and PET-MAD relaxed them, and then, with every mass set to 25 u, melted the middle of the stack at 5000 K, held it at 3200 K for 4.5 ps, cooled it to 1400 K in 9 ps and then to 100 K, and relaxed it. r²SCAN in VASP at 420 eV (PAW, Γ point, dipole correction) then relaxed it for up to 12 steps, towards 0.12 eV/Å. Atoms tagged 0 stayed where the potentials put them, and those tagged 2 moved as one body. A threshold shift is the vacuum step of a blank, which is the same stack with a layer of HfO₂, less this stack's. The learned potential is poor for open 4f shells, so it melted Y in place of Gd, and only the DFT relaxation tells the two apart. There Gd is trivalent, with its 4f electrons held in the core, so their levels are left out of the gap. Our DFT code has no PAW file of Eu, Gd or Yb with 4f in the core, so VASP calculated these cells. The undoped ones are our DFT code's. The blank's layer has as many cations as this one. What HSE06 adds to the blank is taken from a blank with eight. No cell was tested for whether bonds still join the silica to the hafnia.", "check_against_measurements": "At this dose the method failed its check. With La, Al and Y, mean shifts from the blank were 0.165 V off, where predicting no shift gives 0.166, though the three came out in the measured order. From the stack with no layer, which wasn't the check's zero, they were 0.05 V off. The measured values were interpolated or scaled from other doses, and the other elements and quantities are unchecked at this one. Measured with Gd alone, in other stacks: about −0.35 V from a cap of unknown dose, though +0.11 V without the gate's silicon overlayer (Caraveo-Frescas et al., Applied Physics Letters, 2012).", "limits": "There is no silicon channel, gate metal or fixed charge, and the layer was put at the interface by hand. The potentials have no explicit long-range electrostatics. PET-MAD's energies favour large dipoles more than r²SCAN's do, so it probably exaggerates differences between layers. The slab's free faces can set its gap. The melt's height is fixed by an assumed volume for each oxide, which the added thickness mostly repeats.", "note": "This is one small glass. Its step scatters from glass to glass by 0.6 to 1.2 V, depending on the layer, so only the mean of many is a prediction. A state's shares are of its weight inside VASP's PAW spheres, and another division would give other shares.", "zero_of_the_shifts": "The blank only adds HfO₂ to HfO₂, which should shift nothing, yet its vacuum step lies 0.21 ± 0.05 V from that of the stack with no layer, for an unknown cause. So the zero of these shifts is unsure by about that much, and those from the blank were mostly more negative than the measured ones.", "threshold_shift_of_all_cells_V": {"mean": -0.266, "standard_error": 0.08, "cells": 127, "mean_from_the_stack_with_no_layer": -0.051}, "r2SCAN": {"vacuum_step_hafnia_less_silica_eV": -2.134, "slab_gap_eV": 3.786, "highest_filled_state_shares": {"O": 0.93, "Si": 0.0, "Hf": 0.05, "Gd": 0.01}, "lowest_empty_state_shares": {"O": 0.18, "Si": 0.0, "Hf": 0.82, "Gd": 0.01}, "threshold_shift_V": 0.316, "largest_force_left_eV_per_angstrom": 0.107, "dopants": {"Gd": {"effective_coordination_number": 5.56, "oxygen_bond_angstrom": 2.319, "share_of_its_oxygens_on_Si": 0.21, "share_of_its_oxygens_on_Hf": 0.89}}, "Si_O_Si_bridges": 46, "oxygens_on_one_Si": 4, "O_O_bonds": 0}, "structure_from_the_learned_potentials": {"cell_angstrom": [10.5, 10.5, 28.0], "elements": "O O O Si O O Si Si O O O O O O Si O O Si Si O O O Si O O Si Si Si Si O O O Si Si O O O O O O O O O Si O Si O O O O O O Si Si Si O Si O Si O Si O O Si O Si Si O O O O O O O Hf Hf O O O Hf O O O Hf O Hf Hf O O O O Hf O Hf O O Hf O Hf O Hf O O Hf O Hf O O O O O O Hf O O O O Hf Hf Hf O O O O O Hf O Hf O O O Hf Hf Hf O O Hf O Hf O O O O O Gd O O Gd Gd O O O Gd O", "tags": "0101010001001100011110011111000000101000011100110011001110000000111100112121111221111222211111112111122221221222211122112221111212112112212211211111111111", "positions_angstrom": [[1.491, 1.993, 8.799], [2.225, 4.211, 10.167], [9.067, 2.102, 5.293], [3.494, 9.726, 13.605], [9.126, 8.83, 7.451], [0.452, 7.774, 11.856], [10.117, 4.784, 8.175], [3.852, 3.66, 6.462], [1.049, 8.034, 7.517], [5.388, 8.28, 10.052], [8.272, 7.332, 5.45], [5.706, 0.946, 8.02], [7.333, 1.759, 10.103], [0.431, 10.045, 9.139], [5.2, 6.271, 7.077], [8.322, 10.027, 5.255], [3.523, 3.583, 8.022], [0.71, 0.975, 9.85], [1.994, 4.417, 11.754], [0.426, 4.31, 12.156], [8.071, 8.394, 11.397], [2.605, 4.09, 5.55], [10.39, 8.672, 8.453], [3.7, 0.614, 12.733], [9.0, 6.06, 11.663], [8.503, 1.859, 11.287], [6.679, 9.122, 10.595], [9.576, 4.589, 11.305], [1.323, 4.971, 5.924], [8.034, 4.657, 5.647], [4.728, 7.453, 6.071], [4.507, 6.543, 8.524], [7.152, 0.854, 8.771], [3.943, 8.838, 6.367], [2.748, 7.758, 10.234], [4.949, 4.838, 6.372], [10.002, 4.66, 9.747], [9.481, 3.463, 7.471], [6.614, 1.457, 5.574], [8.233, 0.871, 7.552], [0.058, 4.29, 5.185], [7.327, 9.822, 9.308], [2.702, 3.118, 12.485], [4.03, 7.924, 9.223], [1.112, 4.947, 7.552], [1.286, 8.006, 5.905], [9.824, 1.584, 10.366], [3.689, 2.076, 10.311], [4.82, 10.1, 5.94], [6.773, 6.34, 7.338], [8.496, 3.462, 11.642], [9.874, 7.655, 9.593], [9.26, 3.594, 5.854], [5.319, 1.043, 6.43], [2.755, 2.953, 9.272], [2.783, 8.564, 12.718], [2.977, 1.644, 11.733], [9.29, 6.03, 7.535], [9.034, 8.709, 5.826], [0.013, 8.662, 5.177], [8.076, 6.075, 6.454], [2.578, 8.879, 5.516], [1.52, 6.485, 5.427], [8.101, 0.973, 5.929], [2.435, 5.943, 12.161], [2.094, 7.516, 11.726], [9.474, 7.524, 11.142], [9.227, 9.56, 14.618], [3.565, 8.89, 7.946], [4.25, 2.17, 6.034], [6.151, 10.032, 11.759], [8.514, 1.009, 12.67], [6.942, 5.424, 22.117], [5.797, 5.49, 16.328], [4.229, 5.661, 22.217], [4.697, 9.373, 18.49], [4.874, 3.511, 18.881], [9.29, 3.045, 14.629], [7.156, 4.548, 18.841], [4.346, 1.759, 22.256], [8.253, 0.31, 22.259], [1.621, 0.882, 11.211], [2.654, 3.489, 15.842], [10.031, 8.794, 18.673], [5.33, 2.729, 16.351], [7.011, 7.352, 21.43], [1.447, 3.617, 20.648], [5.308, 7.374, 22.65], [0.027, 3.542, 22.236], [8.153, 1.926, 16.86], [3.376, 0.828, 17.656], [1.838, 10.3, 16.667], [0.749, 6.058, 15.927], [9.711, 1.478, 18.252], [8.378, 1.424, 19.871], [1.981, 3.408, 18.771], [9.604, 9.132, 22.052], [4.898, 9.088, 14.154], [2.136, 6.959, 17.011], [3.163, 8.724, 17.223], [6.332, 1.072, 16.828], [8.07, 8.11, 22.823], [8.356, 6.234, 20.286], [9.22, 5.161, 21.811], [5.737, 2.008, 20.823], [5.238, 5.451, 18.265], [2.76, 2.168, 21.175], [4.94, 5.448, 20.402], [5.373, 7.496, 18.049], [2.375, 5.074, 21.654], [3.024, 0.05, 22.416], [8.529, 9.065, 20.342], [6.431, 3.93, 20.669], [5.546, 4.307, 14.01], [3.382, 9.573, 20.079], [8.709, 5.219, 16.34], [10.303, 6.821, 22.296], [4.219, 8.988, 21.886], [5.37, 7.83, 15.788], [3.464, 2.841, 17.661], [4.677, 3.709, 22.731], [5.537, 0.069, 22.377], [8.065, 3.348, 21.715], [7.148, 7.705, 14.99], [7.057, 0.817, 14.929], [8.975, 5.292, 18.394], [3.646, 6.722, 15.321], [9.431, 1.853, 21.593], [9.056, 7.264, 17.862], [0.252, 0.404, 22.204], [1.315, 7.181, 18.923], [4.179, 4.758, 15.234], [6.873, 0.168, 20.751], [9.066, 1.053, 14.921], [9.941, 3.551, 17.99], [2.923, 7.402, 22.112], [1.733, 0.272, 20.683], [3.382, 5.394, 17.576], [1.339, 6.879, 20.905], [5.844, 8.823, 20.483], [0.35, 1.884, 20.129], [0.047, 5.158, 20.187], [0.881, 8.848, 21.019], [0.901, 10.426, 18.748], [7.16, 9.56, 13.54], [8.965, 10.126, 17.791], [2.519, 10.139, 14.84], [0.306, 3.865, 15.947], [7.252, 3.896, 15.306], [0.614, 8.623, 16.769], [0.29, 1.273, 16.343], [5.591, 9.676, 16.622], [9.345, 7.519, 15.685], [6.064, 0.36, 18.797]]}, "structure_after_r2SCAN": {"cell_angstrom": [10.5, 10.5, 28.0], "elements": "O O O Si O O Si Si O O O O O O Si O O Si Si O O O Si O O Si Si Si Si O O O Si Si O O O O O O O O O Si O Si O O O O O O Si Si Si O Si O Si O Si O O Si O Si Si O O O O O O O Hf Hf O O O Hf O O O Hf O Hf Hf O O O O Hf O Hf O O Hf O Hf O Hf O O Hf O Hf O O O O O O Hf O O O O Hf Hf Hf O O O O O Hf O Hf O O O Hf Hf Hf O O Hf O Hf O O O O O Gd O O Gd Gd O O O Gd O", "tags": "0101010001001100011110011111000000101000011100110011001110000000111100112121111221111222211111112111122221221222211122112221111212112112212211211111111111", "positions_angstrom": [[1.491, 1.993, 8.799], [2.174, 4.259, 10.137], [9.067, 2.102, 5.293], [3.373, 9.853, 13.535], [9.126, 8.83, 7.451], [0.407, 7.833, 11.839], [10.117, 4.784, 8.175], [3.852, 3.66, 6.462], [1.049, 8.034, 7.517], [5.369, 8.283, 10.038], [8.272, 7.332, 5.45], [5.706, 0.946, 8.02], [7.316, 1.807, 10.059], [0.4, 10.052, 9.166], [5.2, 6.271, 7.077], [8.322, 10.027, 5.255], [3.523, 3.583, 8.022], [0.685, 1.0, 9.843], [1.952, 4.48, 11.721], [0.385, 4.378, 12.143], [8.028, 8.443, 11.376], [2.605, 4.09, 5.55], [10.39, 8.672, 8.453], [3.698, 0.715, 12.688], [8.959, 6.122, 11.662], [8.472, 1.956, 11.223], [6.652, 9.139, 10.556], [9.536, 4.658, 11.289], [1.323, 4.971, 5.924], [8.034, 4.657, 5.647], [4.728, 7.453, 6.071], [4.507, 6.543, 8.524], [7.152, 0.854, 8.771], [3.943, 8.838, 6.367], [2.718, 7.762, 10.211], [4.949, 4.838, 6.372], [9.988, 4.706, 9.745], [9.481, 3.463, 7.471], [6.614, 1.457, 5.574], [8.233, 0.871, 7.552], [0.058, 4.29, 5.185], [7.338, 9.822, 9.282], [2.648, 3.188, 12.457], [4.013, 7.92, 9.215], [1.112, 4.947, 7.552], [1.286, 8.006, 5.905], [9.811, 1.654, 10.344], [3.675, 2.147, 10.301], [4.82, 10.1, 5.94], [6.773, 6.34, 7.338], [8.426, 3.554, 11.579], [9.856, 7.664, 9.588], [9.26, 3.594, 5.854], [5.319, 1.043, 6.43], [2.727, 2.991, 9.259], [2.699, 8.673, 12.653], [2.947, 1.726, 11.704], [9.29, 6.03, 7.535], [9.034, 8.709, 5.826], [0.013, 8.662, 5.177], [8.076, 6.075, 6.454], [2.578, 8.879, 5.516], [1.52, 6.485, 5.427], [8.101, 0.973, 5.929], [2.39, 6.006, 12.158], [2.046, 7.574, 11.696], [9.429, 7.581, 11.127], [9.106, 9.822, 14.54], [3.565, 8.89, 7.946], [4.25, 2.17, 6.034], [6.094, 10.136, 11.629], [8.457, 1.138, 12.616], [6.749, 5.731, 21.924], [5.629, 5.774, 16.171], [4.037, 5.968, 22.024], [4.537, 9.658, 18.326], [4.699, 3.805, 18.716], [9.144, 3.275, 14.466], [6.968, 4.865, 18.67], [4.154, 2.066, 22.063], [8.061, 0.617, 22.066], [1.599, 0.933, 11.202], [2.519, 3.753, 15.67], [9.872, 9.096, 18.49], [5.183, 3.001, 16.212], [6.819, 7.659, 21.238], [1.255, 3.924, 20.455], [5.116, 7.681, 22.457], [-0.165, 3.848, 22.043], [7.989, 2.198, 16.727], [3.208, 1.117, 17.481], [1.685, 10.57, 16.526], [0.643, 6.327, 15.765], [9.536, 1.77, 18.092], [8.198, 1.714, 19.691], [1.806, 3.675, 18.58], [9.412, 9.439, 21.859], [4.77, 9.243, 14.095], [2.011, 7.245, 16.84], [3.011, 9.019, 17.086], [6.178, 1.338, 16.675], [7.878, 8.417, 22.63], [8.164, 6.541, 20.093], [9.028, 5.468, 21.618], [5.544, 2.315, 20.63], [5.056, 5.727, 18.102], [2.568, 2.475, 20.982], [4.748, 5.755, 20.209], [5.187, 7.759, 17.909], [2.183, 5.381, 21.461], [2.832, 0.357, 22.223], [8.336, 9.372, 20.149], [6.239, 4.237, 20.476], [5.356, 4.606, 13.842], [3.199, 9.893, 19.896], [8.571, 5.472, 16.198], [10.111, 7.128, 22.104], [4.027, 9.295, 21.693], [5.257, 8.038, 15.703], [3.305, 3.127, 17.486], [4.485, 4.016, 22.538], [5.345, 0.376, 22.184], [7.872, 3.655, 21.522], [7.026, 7.921, 14.907], [6.917, 1.116, 14.793], [8.802, 5.57, 18.241], [3.498, 7.017, 15.195], [9.239, 2.16, 21.4], [8.966, 7.521, 17.716], [0.06, 0.711, 22.011], [1.224, 7.441, 18.754], [4.008, 5.049, 15.076], [6.681, 0.475, 20.558], [8.934, 1.302, 14.792], [9.747, 3.818, 17.869], [2.73, 7.709, 21.919], [1.541, 0.579, 20.49], [3.22, 5.645, 17.376], [1.147, 7.186, 20.712], [5.652, 9.13, 20.29], [0.165, 2.19, 19.952], [-0.15, 5.461, 19.996], [0.689, 9.155, 20.826], [0.724, 10.725, 18.575], [7.006, 9.784, 13.496], [8.801, 10.404, 17.619], [2.346, 10.316, 14.707], [0.165, 4.119, 15.806], [7.085, 4.132, 15.135], [0.483, 8.897, 16.641], [0.143, 1.545, 16.2], [5.472, 9.928, 16.489], [9.247, 7.743, 15.514], [5.873, 0.669, 18.63]]}, "run_times": ["melt and quench of 2 cells with the learned potential PET-MAD, 64 runs (154 atoms): 1,945 to 4,539 s each on 4 vCPUs (AMD EPYC, Intel Xeon).", "r²SCAN relaxation in VASP, 128 runs (154 atoms): 628 to 22,147 s each on 16 vCPUs (AMD EPYC, Intel Xeon).", "HSE06 single point in VASP, 4 runs (154 atoms): 990 to 1,889 s each on 16 vCPUs (AMD EPYC)."]}